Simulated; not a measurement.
{"formula": "Ba2SrPt9", "space_group": "R-3m", "property": "relaxed structure and formation energy", "method": {"name": "r²SCAN", "program": "our DFT code", "known_error": "On alloys and other crystals with few anions or none in our tests, it missed measured formation enthalpies by 0.05 eV per atom and volumes by 1.5% on average. Its competing phases and elements may have used any of our builds. Put on one zero, their energies agreed within 0.13 meV per atom in nine of ten, but about one magnetic run in fifty ended in another state."}, "notes": ["A learned potential took the relaxation's first steps, and DFT finished it. No distortion of lower symmetry was looked for, except any that an order of spins or orbitals brings, so the crystal may be unstable against one.", "The values with spin–orbit coupling rest on a further run, with no atom moved. All the others leave it out. In our tests on six compounds, our DFT code and VASP differed by 0.01 eV per atom on average in the coupling's effect on the formation energy.", "The hull is built from a list of measured and predicted phases of these elements, in the same method. Most of those were relaxed by a learned potential and then loosely by DFT, which in a few left the potential's cell as it was.", "In our tests the cohesive energies of 22 transition metals missed by 0.4 eV per atom on average, and a compound carries its elements' errors in proportion.", "The states at the Fermi level are averaged over about 0.1 eV.", "A label such as Pt1 counts that element's sites, in the structure's order.", "The formation energy is relative to bcc Ba, fcc Sr (ferromagnetic in r²SCAN, unlike the real metal; the moments lower that metal by about 8 meV per Sr atom) and fcc Pt.", "Our list of phases has no other structure of this formula, so none was compared."], "values": {"formation_energy_eV_per_atom": -0.714, "energy_above_hull_meV_per_atom": 26, "cohesive_energy_eV_per_atom": 5.46, "band_gap_eV": 0.0, "states_at_fermi_level_per_eV_per_atom": 0.58, "unenhanced_sommerfeld_coefficient_mJ_per_K2_per_mol_of_atoms": 1.36, "density_g_per_cm3": 14.64, "volume_Å3_per_atom": 20.02, "magnetic_order": "none", "formation_energy_with_spin_orbit_eV_per_atom": -0.676, "band_gap_with_spin_orbit_eV": 0.0, "states_at_fermi_level_with_spin_orbit_per_eV_per_atom": 0.58, "dimensions_of_bonding": 3, "is_polar": false, "nearest_neighbours_Å": {"Pt–Pt": 2.67, "Sr–Pt": 3.2, "Ba–Pt": 3.22}, "neighbours": {"Ba": "12 Pt (6 at 3.22, 3 at 3.28 and 3 at 3.43 Å), 3 Ba at 3.50 Å and 1 Sr at 3.80 Å", "Sr": "18 Pt (6 at 3.20 and 12 at 3.52 Å) and 2 Ba at 3.80 Å", "Pt1": "6 Pt at 2.83 Å and 6 Ba at 3.28 Å [icosahedron]", "Pt2": "9 Pt (3 at 2.67, 3 at 2.73 and 3 at 3.21 Å) and 3 Sr at 3.20 Å", "Pt3": "7 Pt at 2.67 to 2.83 Å, 3 Ba (2 at 3.22 and 1 at 3.43 Å) and 2 Sr at 3.52 Å [icosahedron]"}, "lowest_mixture_of_other_formulas": [{"formula": "BaSr2Pt9", "space_group": "R-3m", "share_of_atoms": 0.5, "formation_energy_eV_per_atom": -0.764, "structure_is_from": "Alexandria"}, {"formula": "BaPt2", "space_group": "Fd-3m", "share_of_atoms": 0.25, "formation_energy_eV_per_atom": -0.863, "structure_is_from": "the Materials Project"}, {"formula": "BaPt5", "space_group": "P6/mmm", "share_of_atoms": 0.25, "formation_energy_eV_per_atom": -0.566, "structure_is_from": "the Materials Project"}], "energy_above_that_mixture_meV_per_atom": 26}, "structure": {"cell": {"a": 5.55, "c": 27.014}, "sites": [["Ba", "6c", 0, 0, 0.1407], ["Sr", "3a", 0, 0, 0], ["Pt", "3b", 0, 0, 0.5], ["Pt", "6c", 0, 0, 0.332], ["Pt", "18h", 0.1663, 0.8337, 0.253]], "relaxed_in": "r²SCAN", "before_relaxation": {"source": "a calculated one from the Alexandria database", "space_group": "R-3m", "cell": {"a": 5.608, "c": 27.204}, "sites": [["Ba", "6c", 0, 0, 0.1405], ["Sr", "3a", 0, 0, 0], ["Pt", "3b", 0, 0, 0.5], ["Pt", "6c", 0, 0, 0.3322], ["Pt", "18h", 0.1663, 0.8337, 0.2532]]}}, "notes_on_the_results": {"notes": ["No lower state came from starting with parallel or opposed spins."]}, "run_times": {"relaxation_and_ground_state": ["The learned potential PET-MAD, first guess at the structure, which DFT may not use (12 atoms): 12 s on 4 vCPUs (Intel Xeon).", "Our DFT code, r²SCAN single point, 9 runs (12 atoms): from 14 s (32 k-points, spin-polarised) to 38 s (196 k-points, spin-polarised, light settings) on 4 vCPUs, summing to 4.1 min.", "Our DFT code, r²SCAN single point, 3 runs (spin-polarised, light settings): from 11 s (24 atoms, 98 k-points) to 34 s (12 atoms, 196 k-points) on 16 vCPUs, summing to 67 s.", "Our DFT code, r²SCAN relaxation, 2 runs (12 atoms): 7 s (196 k-points, 6 steps) and 18 s (392 k-points, 5 steps) on 16 vCPUs.", "Our DFT code, r²SCAN single point with band energies (12 atoms, 196 k-points, bands at 98 k-points): 8 s on 16 vCPUs (AMD EPYC).", "Our DFT code, r²SCAN single point with density of states (12 atoms, 108 k-points, 864-point k-mesh for the density of states): 19 s on 16 vCPUs (Intel Xeon).", "Our DFT code, r²SCAN+SOC single point with density of states (12 atoms, 108 k-points, 864-point k-mesh for the density of states): 70 s on 16 vCPUs (Intel Xeon).", "Together these used 68 vCPU-minutes."]}}